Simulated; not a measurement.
{"material": "amorphous SiO₂/largely crystalline HfO₂ with an oxide layer of 50% P and 50% Yb, at 3.6×10¹⁴ cations/cm²", "family": "thinner and thicker dipole layers between amorphous silica and largely crystalline hafnia", "design": {"dopant": "P", "codopant": "Yb", "share": 50, "cations": 4}, "added_cations_1e14_per_cm2": {"P": 1.81, "Yb": 1.81}, "method": "Learned potentials made this structure. NEP89 quenched the two films, and PET-MAD relaxed them, and then, with every mass set to 25 u, melted the middle of the stack at 5000 K, held it at 3200 K for 4.5 ps, cooled it to 1400 K in 9 ps and then to 100 K, and relaxed it. r²SCAN in VASP at 420 eV (PAW, Γ point, dipole correction) then relaxed it for up to 12 steps, towards 0.12 eV/Å. Atoms tagged 0 stayed where the potentials put them, and those tagged 2 moved as one body. A threshold shift is the vacuum step of a blank, which is the same stack with a layer of HfO₂, less this stack's. The learned potential is poor for open 4f shells, so it melted Lu in place of Yb, and only the DFT relaxation tells the two apart. There Yb is trivalent, with its 4f electrons held in the core, so their levels are left out of the gap. In trials with P alone, at eight cations a cell, no chain of bonds joined the silica to the hafnia in 3 of 16 cells. The shift of such a cell is that of two separate faces with the oxide between them, and not of a bonded gate stack. Our DFT code has no PAW file of Eu, Gd or Yb with 4f in the core, so VASP calculated these cells. The undoped ones are our DFT code's. The blank's layer has as many cations as this one. What HSE06 adds to the blank is taken from a blank with eight. No cell was tested for whether bonds still join the silica to the hafnia.", "check_against_measurements": "At this dose the method failed its check. With La, Al and Y, mean shifts from the blank were 0.165 V off, where predicting no shift gives 0.166, though the three came out in the measured order. From the stack with no layer, which wasn't the check's zero, they were 0.05 V off. The measured values were interpolated or scaled from other doses, and the other elements and quantities are unchecked at this one. No measured shift was compared for P. No measured shift was compared for Yb.", "limits": "There is no silicon channel, gate metal or fixed charge, and the layer was put at the interface by hand. The potentials have no explicit long-range electrostatics. PET-MAD's energies favour large dipoles more than r²SCAN's do, so it probably exaggerates differences between layers. The slab's free faces can set its gap. The melt's height is fixed by an assumed volume for each oxide, which the added thickness mostly repeats.", "note": "This is one small glass. Its step scatters from glass to glass by 0.6 to 1.2 V, depending on the layer, so only the mean of many is a prediction. A state's shares are of its weight inside VASP's PAW spheres, and another division would give other shares.", "zero_of_the_shifts": "The blank only adds HfO₂ to HfO₂, which should shift nothing, yet its vacuum step lies 0.21 ± 0.05 V from that of the stack with no layer, for an unknown cause. So the zero of these shifts is unsure by about that much, and those from the blank were mostly more negative than the measured ones. This layer's mean shift is negative from the blank and positive from the stack with no layer, so the calculation doesn't show which way it moves a threshold.", "threshold_shift_of_all_cells_V": {"mean": -0.205, "standard_error": 0.078, "cells": 126, "mean_from_the_stack_with_no_layer": 0.014}, "r2SCAN": {"vacuum_step_hafnia_less_silica_eV": -0.782, "slab_gap_eV": 4.414, "highest_filled_state_shares": {"O": 0.89, "Si": 0.0, "Hf": 0.07, "Yb": 0.04, "P": 0.0}, "lowest_empty_state_shares": {"O": 0.13, "Si": 0.0, "Hf": 0.86, "Yb": 0.0, "P": 0.0}, "threshold_shift_V": -1.137, "largest_force_left_eV_per_angstrom": 0.165, "dopants": {"P": {"effective_coordination_number": 3.94, "oxygen_bond_angstrom": 1.54, "share_of_its_oxygens_on_Si": 0.0, "share_of_its_oxygens_on_Hf": 0.75}, "Yb": {"effective_coordination_number": 4.32, "oxygen_bond_angstrom": 2.149, "share_of_its_oxygens_on_Si": 0.12, "share_of_its_oxygens_on_Hf": 0.62}}, "Si_O_Si_bridges": 47, "oxygens_on_one_Si": 2, "O_O_bonds": 0}, "structure_from_the_learned_potentials": {"cell_angstrom": [10.5, 10.5, 28.0], "elements": "O O O O O O O O Si O Si O O O Si O Si O O Si O Si O O Si Si Si O O O Si O O O Si O Si O O O Si O O O O O O O O Si Si Si Si O Si O O O O Si O O Si O Si O Si O O O Si Si Hf O O Hf Hf O O O O Hf O O O O O Hf O Hf O O O O Hf O O Hf O Hf O Hf O O O O O O Hf O O O O Hf Hf Hf O Hf O O Hf O O O Hf O Hf O O O Hf Hf O O Hf O Hf O O O Hf O Hf O Yb P O P O O O Yb O O O O", "tags": "001010101101101100101000000111100101010101101000101000101111001110101011212122221212212111121121211212122211222212112122112122122122112111121211111111111111", "positions_angstrom": [[5.346, 7.885, 5.389], [6.791, 5.822, 5.79], [6.401, 0.182, 10.306], [0.037, 2.566, 6.605], [6.464, 6.504, 11.876], [3.437, 4.273, 8.024], [8.766, 5.296, 12.078], [1.665, 0.792, 5.637], [3.744, 8.971, 11.133], [7.518, 2.22, 10.231], [1.586, 2.216, 6.399], [7.287, 5.017, 9.814], [0.592, 9.193, 10.42], [2.336, 8.826, 7.136], [7.663, 0.762, 9.402], [1.746, 3.484, 9.811], [7.77, 0.373, 6.238], [4.191, 5.452, 5.766], [6.465, 4.024, 12.239], [1.474, 7.513, 7.612], [5.162, 1.782, 12.031], [8.383, 5.905, 6.059], [7.542, 0.557, 7.834], [5.347, 9.317, 7.586], [9.937, 8.491, 5.849], [5.214, 8.133, 8.7], [2.143, 9.734, 5.775], [0.417, 3.938, 11.944], [5.096, 8.69, 11.965], [3.944, 8.501, 9.596], [10.27, 10.495, 10.878], [5.153, 6.782, 7.785], [8.458, 3.424, 7.925], [2.611, 2.402, 12.031], [2.932, 2.97, 8.839], [3.338, 0.025, 11.209], [5.375, 6.476, 6.188], [7.746, 8.805, 11.952], [8.534, 5.994, 7.685], [2.537, 8.024, 11.63], [9.028, 3.075, 6.427], [7.511, 0.951, 12.61], [9.861, 4.899, 9.691], [8.937, 9.77, 5.939], [0.407, 6.613, 11.429], [9.098, 7.178, 5.313], [3.725, 9.862, 5.334], [1.899, 6.135, 6.832], [9.051, 0.072, 9.827], [8.52, 4.809, 8.795], [6.463, 8.062, 11.36], [2.922, 4.879, 6.593], [5.168, 9.394, 5.957], [10.449, 7.977, 7.304], [8.28, 10.053, 12.86], [0.84, 8.941, 5.07], [6.463, 7.992, 9.734], [0.524, 1.419, 10.821], [9.816, 10.272, 12.411], [1.277, 2.79, 11.196], [6.382, 10.398, 5.524], [2.355, 1.893, 7.786], [1.268, 7.75, 10.66], [4.003, 2.2, 9.769], [6.599, 1.461, 11.399], [8.192, 1.866, 5.73], [3.777, 1.576, 11.265], [2.261, 3.598, 5.802], [1.613, 7.179, 9.186], [8.988, 4.465, 5.575], [10.174, 5.199, 11.238], [7.231, 5.126, 11.414], [3.967, 2.379, 22.504], [9.951, 7.367, 14.795], [2.678, 4.132, 22.874], [5.448, 7.727, 17.678], [1.301, 4.131, 21.404], [0.179, 9.381, 21.108], [7.959, 5.874, 20.914], [7.953, 9.376, 20.913], [6.807, 4.039, 19.255], [3.964, 9.379, 22.505], [9.299, 7.443, 19.116], [5.432, 5.88, 21.107], [5.118, 7.629, 22.926], [9.334, 3.919, 18.584], [2.705, 9.379, 20.922], [5.469, 4.17, 17.752], [4.751, 7.816, 15.685], [0.375, 4.133, 17.224], [9.277, 0.559, 18.768], [7.923, 7.628, 22.866], [6.713, 0.721, 19.119], [1.322, 5.885, 17.361], [1.3, 7.632, 21.406], [9.22, 5.901, 16.845], [2.672, 0.629, 22.876], [0.564, 7.574, 16.514], [1.526, 7.624, 19.343], [3.969, 5.879, 22.502], [1.991, 0.653, 19.251], [6.552, 4.131, 21.399], [1.643, 9.095, 17.097], [10.364, 7.632, 22.93], [5.12, 4.13, 22.927], [2.675, 7.632, 22.878], [4.603, 2.152, 17.779], [1.513, 4.144, 19.302], [9.212, 9.379, 22.497], [2.709, 5.883, 20.921], [0.182, 2.381, 21.108], [5.428, 9.381, 21.109], [3.984, 4.323, 18.976], [9.214, 2.38, 22.498], [5.772, 0.554, 17.371], [2.619, 9.281, 18.748], [5.115, 0.63, 22.929], [2.76, 2.486, 18.767], [7.922, 0.632, 22.862], [10.362, 0.63, 22.926], [8.189, 8.131, 15.509], [3.977, 7.538, 18.945], [7.925, 4.132, 22.875], [6.785, 7.78, 19.246], [6.545, 0.631, 21.397], [7.956, 2.388, 20.914], [8.422, 9.161, 18.745], [0.184, 5.882, 21.113], [10.366, 4.129, 22.928], [4.424, 9.741, 17.802], [1.299, 0.631, 21.404], [9.214, 5.878, 22.5], [2.279, 7.203, 15.331], [0.089, 4.012, 15.344], [6.548, 7.631, 21.396], [6.522, 5.938, 17.482], [2.678, 5.942, 18.847], [7.355, 6.451, 14.702], [8.113, 9.682, 14.386], [2.707, 2.377, 20.922], [8.261, 5.828, 18.668], [5.429, 2.381, 21.109], [8.304, 2.214, 18.92], [1.673, 2.654, 17.195], [9.238, 5.294, 14.605], [3.689, 6.702, 15.495], [3.936, 5.871, 16.863], [6.813, 2.683, 15.577], [7.788, 3.375, 14.665], [6.302, 1.26, 15.394], [6.926, 9.171, 17.06], [5.929, 5.113, 13.977], [7.263, 2.638, 17.1], [9.427, 8.776, 16.952], [5.598, 3.692, 15.652], [4.034, 5.828, 14.299]]}, "structure_after_r2SCAN": {"cell_angstrom": [10.5, 10.5, 28.0], "elements": "O O O O O O O O Si O Si O O O Si O Si O O Si O Si O O Si Si Si O O O Si O O O Si O Si O O O Si O O O O O O O O Si Si Si Si O Si O O O O Si O O Si O Si O Si O O O Si Si Hf O O Hf Hf O O O O Hf O O O O O Hf O Hf O O O O Hf O O Hf O Hf O Hf O O O O O O Hf O O O O Hf Hf Hf O Hf O O Hf O O O Hf O Hf O O O Hf Hf O O Hf O Hf O O O Hf O Hf O Yb P O P O O O Yb O O O O", "tags": "001010101101101100101000000111100101010101101000101000101111001110101011212122221212212111121121211212122211222212112122112122122122112111121211111111111111", "positions_angstrom": [[5.346, 7.885, 5.389], [6.791, 5.822, 5.79], [6.426, 0.065, 10.288], [0.037, 2.566, 6.605], [6.394, 6.425, 11.835], [3.437, 4.273, 8.024], [8.748, 5.251, 12.098], [1.665, 0.792, 5.637], [3.754, 8.954, 11.14], [7.575, 2.085, 10.367], [1.586, 2.216, 6.399], [7.305, 4.913, 9.867], [0.681, 9.238, 10.452], [2.336, 8.826, 7.136], [7.695, 0.692, 9.419], [1.724, 3.437, 9.805], [7.77, 0.373, 6.238], [4.191, 5.452, 5.766], [6.515, 3.951, 12.379], [1.474, 7.513, 7.612], [5.191, 1.72, 12.018], [8.383, 5.905, 6.059], [7.542, 0.557, 7.834], [5.347, 9.317, 7.586], [9.937, 8.491, 5.849], [5.214, 8.133, 8.7], [2.143, 9.734, 5.775], [0.457, 3.985, 11.958], [5.121, 8.664, 11.948], [3.949, 8.54, 9.585], [10.276, 10.476, 10.931], [5.153, 6.782, 7.785], [8.458, 3.424, 7.925], [2.641, 2.412, 12.024], [2.932, 2.97, 8.839], [3.34, 0.008, 11.241], [5.375, 6.476, 6.188], [7.783, 8.638, 11.909], [8.534, 5.994, 7.685], [2.572, 7.962, 11.617], [9.028, 3.075, 6.427], [7.416, 0.661, 12.729], [9.863, 4.907, 9.699], [8.937, 9.77, 5.939], [0.352, 6.655, 11.413], [9.098, 7.178, 5.313], [3.725, 9.862, 5.334], [1.899, 6.135, 6.832], [9.103, 0.021, 9.816], [8.52, 4.809, 8.795], [6.454, 7.962, 11.335], [2.922, 4.879, 6.593], [5.168, 9.394, 5.957], [10.449, 7.977, 7.304], [8.29, 9.804, 12.924], [0.84, 8.941, 5.07], [6.464, 7.94, 9.709], [0.473, 1.429, 10.962], [9.791, 10.156, 12.442], [1.279, 2.799, 11.228], [6.382, 10.398, 5.524], [2.355, 1.893, 7.786], [1.272, 7.751, 10.665], [4.004, 2.183, 9.763], [6.624, 1.26, 11.462], [8.192, 1.866, 5.73], [3.788, 1.558, 11.26], [2.261, 3.598, 5.802], [1.607, 7.188, 9.184], [8.988, 4.465, 5.575], [10.146, 5.219, 11.263], [7.21, 5.063, 11.488], [3.995, 1.719, 22.792], [9.883, 6.778, 15.13], [2.706, 3.472, 23.162], [5.46, 7.145, 17.951], [1.33, 3.471, 21.692], [0.208, 8.722, 21.396], [7.987, 5.214, 21.202], [7.982, 8.716, 21.201], [6.776, 3.373, 19.544], [3.992, 8.719, 22.793], [9.337, 6.831, 19.222], [5.461, 5.22, 21.395], [5.146, 6.969, 23.214], [9.283, 3.27, 18.861], [2.734, 8.72, 21.21], [5.376, 3.524, 18.072], [4.529, 6.988, 16.119], [0.338, 3.44, 17.531], [9.228, -0.052, 19.03], [7.952, 6.968, 23.154], [6.688, 0.064, 19.378], [1.119, 5.24, 17.802], [1.329, 6.972, 21.694], [9.07, 5.241, 17.109], [2.701, -0.03, 23.164], [0.408, 6.934, 16.938], [1.55, 6.963, 19.667], [3.998, 5.219, 22.79], [1.99, -0.02, 19.553], [6.581, 3.471, 21.687], [1.565, 8.401, 17.45], [10.392, 6.972, 23.218], [5.148, 3.47, 23.215], [2.704, 6.972, 23.166], [4.554, 1.499, 18.084], [1.491, 3.457, 19.608], [9.24, 8.719, 22.785], [2.737, 5.223, 21.209], [0.21, 1.722, 21.396], [5.456, 8.722, 21.397], [3.955, 3.641, 19.352], [9.242, 1.72, 22.786], [5.726, -0.063, 17.648], [2.619, 8.608, 19.046], [5.144, -0.029, 23.217], [2.733, 1.82, 19.069], [7.95, -0.028, 23.15], [10.39, -0.03, 23.214], [8.171, 7.72, 15.603], [3.957, 6.835, 19.133], [7.953, 3.473, 23.163], [6.832, 7.14, 19.502], [6.573, -0.029, 21.685], [7.984, 1.728, 21.202], [8.404, 8.561, 18.98], [0.213, 5.222, 21.401], [10.395, 3.469, 23.216], [4.414, 9.106, 18.115], [1.327, -0.029, 21.692], [9.242, 5.218, 22.788], [2.085, 6.373, 15.727], [-0.045, 3.362, 15.666], [6.576, 6.971, 21.684], [6.396, 5.291, 17.808], [2.628, 5.249, 19.139], [7.274, 6.003, 14.941], [8.189, 9.243, 14.413], [2.736, 1.717, 21.21], [8.194, 5.215, 18.927], [5.458, 1.722, 21.397], [8.243, 1.599, 19.196], [1.655, 2.002, 17.493], [9.155, 4.728, 14.986], [3.491, 5.86, 15.866], [3.687, 4.937, 17.156], [6.699, 2.104, 15.857], [7.613, 2.85, 14.908], [6.218, 0.676, 15.659], [6.857, 8.58, 17.245], [5.9, 4.56, 14.287], [7.204, 2.033, 17.352], [9.318, 8.262, 17.14], [5.488, 3.092, 15.961], [3.918, 5.094, 14.627]]}, "run_times": ["melt and quench of 2 cells with the learned potential PET-MAD, 64 runs (156 atoms): 1,892 to 5,159 s each on 4 vCPUs (AMD EPYC, Intel Xeon).", "r²SCAN relaxation in VASP, 128 runs (156 atoms): 728 to 9,802 s each on 16 vCPUs (AMD EPYC, Intel Xeon).", "HSE06 single point in VASP, 4 runs (156 atoms): 1,035 to 1,265 s each on 16 vCPUs (AMD EPYC, Intel Xeon)."]}